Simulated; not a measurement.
{"formula": "Ag4TeF10", "space_group": "I4/m", "property": "band gap", "method": {"name": "HSE06, without phonons or spin–orbit coupling", "program": "dft", "known_error": "We have no test on such magnets, and in our tests on 44 magnetic insulators of 3d metals HSE06 missed the measured gap by 0.7 eV on average."}, "notes": ["The least direct gap is taken within one spin.", "HSE06's band edges were sought on its k-mesh, at points where the ground state's bands lie at or near their edges, and where its own levels pointed to a narrower gap. So a place that symmetry doesn't fix is usually taken from those bands, and is only rough.", "HSE06 with spin–orbit coupling isn't set up here for magnets.", "Spin–orbit coupling, which is left out, may change this gap.", "Coordinates of k are in the reciprocal axes of the conventional cell.", "The remaining notes are on the crystal's structure and ground state.", "Without a U, r²SCAN can turn an insulating oxide or halide with moments into a metal.", "r²SCAN can give a metal moments that are too large, or that the real one lacks, and can choose the wrong order."], "caution": "The crystal's structure or ground state is in some doubt; see the notes after the results.", "values": {"band_gap_eV": 0.37, "gap_type": "indirect", "valence_top_at": "zone-boundary point k = (1, 0, 0)", "conduction_bottom_at": "near k = (0, 0, 0.54)", "least_direct_gap_eV": 0.44, "least_direct_gap_at": "near k = (0, 0, 0.54)", "band_gap_with_spin_orbit_eV": null, "sizes_of_the_largest_moments_within_atomic_spheres_μB": {"Ag": 0.34, "F": 0.19}}, "structure": {"cell": {"a": 8.69, "c": 5.447}, "sites": [["Ag", "8h", 0.1949, 0.411, 0], ["Te", "2a", 0, 0, 0], ["F", "4d", 0, 0.5, 0.25], ["F", "16i", 0.1163, 0.1689, 0.2338]], "relaxed_in": "r²SCAN", "starting_structure": "a calculated one from the Alexandria database"}, "ground_state": {"method": "r²SCAN", "program": "dft", "energy_above_hull_meV_per_atom": 107, "band_gap_eV": 0.0, "band_gap_with_spin_orbit_eV": 0.0, "magnetic_order": "ferromagnetic", "kind_of_order_is_decided_in_this_method": false}, "notes_on_the_results": {"notes": ["Both edges belong to the minority spin.", "The remaining notes are on the crystal's structure and ground state.", "The magnetic order is undecided, since the lowest states are too close to rank with confidence.", "The ground state's Fermi level lies about 0.2 eV below a gap of about 3.3 eV, with 2 holes between them for every 15 atoms."]}, "run_times": {"this_property": ["HSE06 single point with band energies, 3 runs (15 atoms, 81 k-points, spin-polarised): from 67 s (bands at 1 k-point) to 91 s (bands at 14 k-points) on 16 vCPUs (AMD EPYC), summing to 3.9 min.", "PBEsol+U single point, 2 runs (15 atoms, 3×3×3 k-mesh, spin-polarised): 6 to 7 s each on 4 vCPUs (AMD EPYC).", "PBEsol+U search for the lowest filling of the orbitals (15 atoms, 3×3×3 k-mesh, spin-polarised, light settings): 31 s on 4 vCPUs (AMD EPYC).", "HSE06 single point with band energies (15 atoms, 81 k-points, bands at 8 k-points, spin-polarised): 5.4 min on 16 vCPUs (AMD EPYC).", "Together these used 2.5 vCPU-hours."]}}